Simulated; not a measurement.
{"formula": "Cd2FeGeO4", "space_group": "P1", "property": "refractive index and optical absorption", "method": {"name": "r²SCAN+U by independent particles, moved to HSE06's gap, without excitons, local fields, phonons or spin–orbit coupling", "program": "dft", "known_error": "We have no test on magnets, and in our tests on 54 other crystals with direct gaps over 1.2 eV, it missed the refractive index measured below the gap by 3% on average."}, "notes": ["In a magnet one shift for all transitions is crude, and those within an ion's own shell, which colour many such crystals, are missing.", "The onsets share the error of HSE06's gap. In our tests on 44 magnetic insulators of 3d metals, HSE06 missed the measured gap, mostly an edge of absorption, by 0.7 eV on average, and was usually too wide.", "The remaining notes are on the crystal's structure and ground state.", "In our tests on oxides, the gap in r²SCAN with a U missed measured ones by 0.5 eV on average, and was about as often too wide as too narrow.", "r²SCAN+U can choose the wrong magnetic order, or give one to a crystal that really has none."], "structure": {"cell": {"a": 5.121, "b": 5.21, "c": 5.386, "alpha": 64.24, "beta": 65.43, "gamma": 61.68}, "sites": [["Cd", "1a", 0, 0, 0], ["Cd", "1a", 0.213, 0.2182, 0.2254], ["Fe", "1a", 0.8024, 0.6492, 0.8142], ["Ge", "1a", 0.5069, 0.4673, 0.5311], ["O", "1a", 0.1727, 0.4789, 0.4968], ["O", "1a", 0.4034, 0.6246, 0.8064], ["O", "1a", 0.6597, 0.7136, 0.2064], ["O", "1a", 0.7823, 0.1005, 0.6288]], "relaxed_in": "r²SCAN+U (U = 2.5 eV on Fe)", "starting_structure": "a calculated one from the Alexandria database"}, "values": {"refractive_index_at_long_wavelengths": 2.46, "electronic_permittivity": 6.06, "refractive_index_at_589_nm": 3.22, "refractive_index_at_589_nm_by_polarisation": {"at 41° from b": 2.88, "at 29° from c": 3.01, "at 16° from a": 3.76}, "birefringence_at_long_wavelengths": 0.21, "birefringence_at_589_nm": 0.884, "abbe_number": null, "onset_of_direct_absorption_at_1_per_μm_eV": 2.01, "onset_above_band_gap_eV": 0.36, "onset_of_direct_absorption_at_10_per_μm_eV": 2.22, "direct_absorption_at_589_nm_per_μm": 4.9, "efficiency_of_an_ideal_solar_cell_0.5_μm_thick_by_direct_absorption_percent": 17.5}, "ground_state": {"method": "r²SCAN+U", "program": "dft", "energy_above_hull_meV_per_atom": 158, "magnetic_order": "antiferromagnetic"}, "notes_on_the_results": {"notes": ["Every transition is moved up by 0.47 eV, which makes the least direct gap 2.01 eV, as in HSE06. The band gap in HSE06 is 1.66 eV, and without phonons nothing is absorbed between the two.", "The transition across r²SCAN+U's least direct gap is allowed: its Kane energy 2|p|²/m is 1.47 eV, as a mean over polarisations.", "Some polarisation reaches 1 per μm at 2.01 eV, and at 2.22 eV all of them do, a spread of 0.21 eV. The first polarisation lies nearly perpendicular to the bc plane and the last at 36° from b, 88° apart.", "Up to 9 eV, the mean ε₂, smoothed by 0.1 eV, has peaks of 8.6 at 2.8 eV and 3.7 at 6.3 eV.", "Light of 589 nm lies above the direct gap, so the index there is the real part of a complex one, which we haven't tested and which can change fast with the wavelength. The mean index doesn't rise from 656 nm to 486, where it is 2.91 and 2.84, so it has no Abbe number.", "The mean indices, the absorption, its onsets and the efficiency are from n and k averaged over the three principal polarisations, whose permittivities are the eigenvalues of the complex tensor. The electronic permittivity is the mean of those eigenvalues in the static limit, and so needn't be the mean index squared. At 589 nm the three polarisations have indices of 2.88, 3.08 and 3.71, and coefficients 4πk/λ of 0.09, 2.0 and 13 per μm. The principal polarisations aren't all linear here, so their indices differ from those of linear ones, which give the birefringence. The onsets that are given for single polarisations are for linear ones, which needn't be these. Where the polarisations differ much, a real film or powder can be far from their mean, depending on its grains' size and orientation.", "Sunlight (AM1.5G) offers 23.9 mA/cm² above the band gap of 1.66 eV, of which a film 500 nm thick on a mirror, with no reflection at its front, absorbs 14.1 by direct transitions. With only the radiative loss of a perfect absorber with that gap, a film's efficiency would be 17.5%. With so indirect a gap a real film also absorbs with a phonon's help, as silicon does, and could be far more efficient."]}, "run_times": {"this_property": ["HSE06 single point with band energies, 2 runs (16 atoms, 32 k-points, bands at 1 k-point, spin-polarised): 43 to 50 s each on 16 vCPUs (AMD EPYC).", "PBEsol+U single point, 2 runs (16 atoms, 18 k-points, spin-polarised): 11 to 20 s each on 4 vCPUs.", "PBEsol+U search for the lowest filling of the orbitals (16 atoms, 18 k-points, spin-polarised, light settings): 41 s on 4 vCPUs (Intel Xeon).", "r²SCAN+U single point with independent-particle optics (16 atoms, 196 k-points, 152 bands, k·p interpolation between the k-points, spin-polarised): 2.1 min on 16 vCPUs (AMD EPYC).", "r²SCAN+U single point with independent-particle optics (16 atoms, 196 k-points, 1 k-point for the optics, 34 empty bands, spin-polarised): 79 s on 16 vCPUs (AMD EPYC).", "Together these used 85 vCPU-minutes."]}}